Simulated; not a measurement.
{"formula": "AgBr", "space_group": "Fm-3m", "property": "the gap and the moments in HISS, a hybrid with two range separations", "method": {"name": "a middle-range hybrid, starting from the crystal as relaxed in r²SCAN", "program": "dft", "run_in": "HISS", "in_general": "HISS has exact exchange only at middle range (Lucero et al., 2012). Spin–orbit coupling and zero-point motion are left out. Allowing for those, in our tests it usually beat HSE06 in main-group semiconductors above 1.5 eV (tetrahedral ones mostly within 0.3), copper and silver halides, and wide-gap ionic crystals, though there it stays too narrow. Narrower gaps were too wide, and transition-metal oxides' by up to 3 eV. The DFT code gives the levels and the moments, and our own scripts find the band edges among them.", "caveats": ["The authors of HISS fitted its three parameters partly to the band gaps of a small set of solids, and this crystal may have been among them."]}, "notes": ["The DFT code calculated the crystal as relaxed in r²SCAN, with no atom moved, in HISS, which has exact exchange only at middle range, on PBE: at most 36%, where two electrons are 0.8 Å apart, and none where they meet or are far apart."], "structure": {"cell": {"a": 5.785}, "sites": [["Ag", "4a", 0, 0, 0], ["Br", "4b", 0.5, 0.5, 0.5]], "relaxed_in": "r²SCAN", "starting_structure": "a measured one from the Crystallography Open Database"}, "values": {"band_gap_by_HISS_in_eV": 2.65, "excess_of_the_least_direct_gap_over_the_band_gap_by_HISS_in_eV": 1.75}, "notes_on_the_results": {"notes": ["Band gap (HISS): 2.65 eV, indirect, from L to Γ. The least direct gap is 4.40 eV, at Γ. r²SCAN's own gap is 1.29 eV, and its least direct gap is 3.20 eV."]}, "run_times": {"this_calculation": ["HISS single point with band energies (2 atoms, 7×7×7 k-mesh, bands at 2 k-points): 9 s on 16 vCPUs (Intel Xeon)."]}}